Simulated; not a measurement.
{"formula": "Ta7Ru6B8", "space_group": "P6/m", "property": "relaxed structure and formation energy", "method": {"name": "r²SCAN", "program": "dft", "known_error": "On alloys and other crystals with few anions or none in our tests, it missed measured formation enthalpies by 0.05 eV per atom and volumes by 1.5% on average. Its competing phases and elements may have used one too. Put on one zero, their energies agreed within 0.13 meV per atom in nine of ten, but about one magnetic run in fifty ended in another state."}, "notes": ["A learned potential took the relaxation's first steps, and DFT finished it. No distortion of lower symmetry was looked for, except any that an order of spins or orbitals brings, so the crystal may be unstable against one.", "The values with spin–orbit coupling rest on a further run, with no atom moved. All the others leave it out.", "The hull is built from a list of measured and predicted phases of these elements, in the same method. Most of those were relaxed by a learned potential and then loosely by DFT, which in a few left the potential's cell as it was.", "In our tests the cohesive energies of 22 transition metals missed by 0.4 eV per atom on average, and a compound carries its elements' errors in proportion.", "The states at the Fermi level are averaged over about 0.1 eV.", "A label such as Ta1 counts that element's sites, in the structure's order.", "The formation energy is relative to bcc Ta, hcp Ru and α-rhombohedral B.", "Our list of phases has no other structure of this formula, so none was compared."], "structure": {"cell": {"a": 9.525, "c": 3.103}, "sites": [["Ta", "1a", 0, 0, 0], ["Ta", "6j", 0.0866, 0.3626, 0], ["Ru", "6k", 0.1535, 0.6397, 0.5], ["B", "2c", "1/3", "2/3", 0], ["B", "6k", 0.0653, 0.8464, 0.5]], "relaxed_in": "r²SCAN", "before_relaxation": {"source": "a calculated one from the Materials Project", "space_group": "P6/m", "cell": {"a": 9.539, "c": 3.104}, "sites": [["Ta", "1a", 0, 0, 0], ["Ta", "6j", 0.0865, 0.3622, 0], ["Ru", "6k", 0.1536, 0.6395, 0.5], ["B", "2c", "1/3", "2/3", 0], ["B", "6k", 0.0654, 0.8465, 0.5]]}}, "values": {"formation_energy_eV_per_atom": -0.707, "energy_above_hull_meV_per_atom": 0, "cohesive_energy_eV_per_atom": 7.52, "band_gap_eV": 0.0, "states_at_fermi_level_per_eV_per_atom": 0.43, "unenhanced_sommerfeld_coefficient_mJ_per_K2_per_mol_of_atoms": 1.01, "density_g_per_cm3": 13.34, "volume_Å3_per_atom": 11.61, "magnetic_order": "none", "formation_energy_with_spin_orbit_eV_per_atom": -0.708, "band_gap_with_spin_orbit_eV": 0.0, "states_at_fermi_level_with_spin_orbit_per_eV_per_atom": 0.4, "dimensions_of_bonding": 3, "is_polar": false, "nearest_neighbours_Å": {"B–B": 1.85, "Ru–B": 2.23, "Ta–B": 2.36}, "neighbours": {"Ta1": "12 B at 2.42 Å and 8 Ta (2 at 3.10 and 6 at 3.12 Å)", "Ta2": "5 B (4 at 2.36 and 1 at 2.67 Å), 6 Ru (2 at 2.74, 2 at 2.76 and 2 at 2.85 Å) and 5 Ta (2 at 3.10 and 3 at 3.12 Å)", "Ru": "3 B (2 at 2.23 and 1 at 2.50 Å, the nearest two 88° apart), 6 Ta (2 at 2.74, 2 at 2.76 and 2 at 2.85 Å) and 5 Ru (2 at 2.77, 1 at 2.80 and 2 at 3.10 Å)", "B1": "6 Ru at 2.23 Å and 3 Ta at 2.67 Å", "B2": "2 B at 1.85 Å (120° apart), 6 Ta (4 at 2.36 and 2 at 2.42 Å) and 1 Ru at 2.50 Å"}, "lowest_mixture_of_other_formulas": [{"formula": "TaRuB", "space_group": "Pbam", "share_of_atoms": 0.857, "formation_energy_eV_per_atom": -0.685, "structure_is_from": "the Materials Project"}, {"formula": "Ta5B12", "space_group": "R-3m", "share_of_atoms": 0.101, "formation_energy_eV_per_atom": -0.711, "structure_is_from": "our own calculations"}, {"formula": "Ta3B4", "space_group": "Immm", "share_of_atoms": 0.042, "formation_energy_eV_per_atom": -0.827, "structure_is_from": "the Materials Project"}], "energy_above_that_mixture_meV_per_atom": -14}, "notes_on_the_results": {"notes": ["The relaxed crystal is itself among the listed phases, one from the Materials Project, and the Materials Project or the COD lists a sample in its space group.", "No lower state came from starting with parallel or opposed spins."]}, "run_times": {"relaxation_and_ground_state": ["r²SCAN single point, 3 runs (21 atoms): from 9 s (176 k-points, light settings) to 23 s (72 k-points, spin-polarised) on 4 vCPUs (AMD EPYC), summing to 41 s.", "r²SCAN single point, 9 runs: from 7 s to 23 s (both of those: 21 atoms, 176 k-points, spin-polarised, light settings) on 16 vCPUs (AMD EPYC), summing to 2.0 min.", "r²SCAN relaxation (21 atoms, 192 k-points, 6 steps): 12 s on 16 vCPUs (AMD EPYC).", "r²SCAN single point with band energies (21 atoms, 208 k-points, bands at 131 k-points): 18 s on 16 vCPUs (AMD EPYC).", "r²SCAN single point with density of states (21 atoms, 90 k-points, 720-point k-mesh for the density of states): 9 s on 16 vCPUs (AMD EPYC).", "r²SCAN+SOC single point with density of states (21 atoms, 90 k-points, 720-point k-mesh for the density of states): 40 s on 16 vCPUs (AMD EPYC).", "Together these used 56 vCPU-minutes."]}}